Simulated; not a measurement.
{"formula": "AsI3F6", "space_group": "P-1", "property": "electric field gradients and quadrupole couplings", "method": {"name": "r²SCAN+rVV10", "program": "dft", "known_error": "In our tests on 74 crystals, 83 quadrupole couplings of various elements lay typically 10% from the measured ones, and within 25% four times in five, though small ones can be far off."}, "notes": ["The gradients are for atoms at rest. Vzz is the tensor's principal value of largest size. A coupling is the size of eQVzz/h, for the isotope's tabulated quadrupole moment Q (Stone, IAEA, INDC(NDS)-0833, 2021). A site's number counts its element's sites in the structure's order.", "Spin–orbit coupling is left out, which can move the gradients at and beside I. In our tests it moved some heavy elements' by next to nothing, and Bi's in Bi₂Se₃ by over half."], "caution": "The crystal's structure or ground state is in some doubt; see the notes after the results.", "values": {"sites": {"As": {"Vzz_1e21_V_per_m2": -2.06, "asymmetry": 0.43, "isotope": "75As", "quadrupole_coupling_size_MHz": 15.5, "highest_NQR_line_MHz": 7.99}, "I1": {"Vzz_1e21_V_per_m2": 160, "asymmetry": 0.1, "Vzz_axis": "along its bonds to F and I", "isotope": "127I", "quadrupole_coupling_size_MHz": 2658, "highest_NQR_line_MHz": 796}, "I2": {"Vzz_1e21_V_per_m2": -128, "asymmetry": 0.3, "Vzz_axis": "at 89° to its shortest bond (to I)", "isotope": "127I", "quadrupole_coupling_size_MHz": 2134, "highest_NQR_line_MHz": 630}, "I3": {"Vzz_1e21_V_per_m2": 155, "asymmetry": 0.12, "Vzz_axis": "along its bonds to F and I", "isotope": "127I", "quadrupole_coupling_size_MHz": 2579, "highest_NQR_line_MHz": 771}, "F1": {"Vzz_1e21_V_per_m2": 18.6, "asymmetry": 0.13}, "F2": {"Vzz_1e21_V_per_m2": 18.9, "asymmetry": 0.11}, "F3": {"Vzz_1e21_V_per_m2": 19.7, "asymmetry": 0.07}, "F4": {"Vzz_1e21_V_per_m2": 20.3, "asymmetry": 0.0}, "F5": {"Vzz_1e21_V_per_m2": 18.5, "asymmetry": 0.15}, "F6": {"Vzz_1e21_V_per_m2": 19.4, "asymmetry": 0.1}}}, "structure": {"cell": {"a": 5.667, "b": 7.933, "c": 10.324, "alpha": 90.88, "beta": 77.01, "gamma": 78.87}, "sites": [["As", "2i", 0.0466, 0.2306, 0.1912], ["I", "2i", 0.2712, 0.2371, 0.5323], ["I", "2i", 0.3155, 0.159, 0.7797], ["I", "2i", 0.405, 0.6268, 0.166], ["F", "2i", 0.0259, 0.0425, 0.2756], ["F", "2i", 0.078, 0.4187, 0.1089], ["F", "2i", 0.1643, 0.8104, 0.8965], ["F", "2i", 0.1845, 0.6539, 0.6835], ["F", "2i", 0.2688, 0.269, 0.2772], ["F", "2i", 0.2873, 0.1135, 0.0681]], "relaxed_in": "r²SCAN+rVV10", "starting_structure": "a measured one from the Crystallography Open Database"}, "ground_state": {"method": "r²SCAN+rVV10", "program": "dft", "energy_above_hull_meV_per_atom": 6, "magnetic_order": "none"}, "notes_on_the_results": {"notes": ["By Löwdin's projections, I1's p orbital along the axis of Vzz holds 0.94 electrons, and the two across it 1.95 each on average; I2's p orbital along the axis of Vzz holds 1.98 electrons, and the two across it 1.22 each on average; I3's p orbital along the axis of Vzz holds 0.96 electrons, and the two across it 1.94 each on average. These counts move charge from anions to cations, so they compare only between sites with like neighbours, and to about 0.03 electron. In our tests such counts followed large changes of a gradient, but not always those of about 10%.", "The remaining notes are on the crystal's structure and ground state.", "Its volume ends 8% smaller than in the measured structure from which it began. The calculation leaves out thermal and zero-point expansion.", "In our tests on crystals of molecules, so narrow a gap in r²SCAN+rVV10 was typically 25 to 40% narrower than HSE06's, which may itself be too narrow."]}, "run_times": {"this_property": ["r²SCAN+rVV10 single point with electric field gradients (20 atoms, 105 k-points): 15 s on 16 vCPUs (AMD EPYC).", "r²SCAN+rVV10 single point (20 atoms, 105 k-points): 30 s on 16 vCPUs (AMD EPYC).", "Together these used 12 vCPU-minutes."]}}